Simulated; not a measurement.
{"formula": "Tl2AgCuCl4", "space_group": "I-42m", "property": "effective masses", "method": {"name": "r²SCAN+rVV10 without spin–orbit coupling or phonons, as the bare bands' conductivity masses, averaged over each edge's carriers at 300 K", "program": "The DFT code and BoltzTraP2 26.3.1"}, "notes": ["A carrier's mass is the harmonic mean over directions.", "The distance to the next band is the least at one k-point, among the states within 0.1 eV of the edge.", "Spin–orbit coupling on its heavy atoms can change the masses markedly.", "Coordinates of k are in the reciprocal axes of the conventional cell.", "The remaining notes are on the crystal's structure and ground state.", "r²SCAN binds monovalent Cu in halides too weakly against divalent Cu and the metal, by 0.3 to 0.5 eV for each Cu atom in our tests against measurement. So it makes the real CuCl, CuBr and CuI unstable, and halides with less Cu too stable.", "r²SCAN+rVV10 puts Cu's and Ag's filled d levels too high, so such a compound's gap is typically 1 to 2 eV too narrow, and can close.", "With spin–orbit coupling a gap in r²SCAN+rVV10 is usually too narrow, so it needn't be nearer the real one than the gap without."], "caution": "Some of these results are doubtful; see the notes after them.", "structure": {"cell": {"a": 7.368, "c": 7.025}, "sites": [["Tl", "4c", 0, 0.5, 0], ["Ag", "2a", 0, 0, 0], ["Cu", "2b", 0, 0, 0.5], ["Cl", "8i", 0.1679, 0.1679, 0.2754]], "relaxed_in": "r²SCAN+rVV10", "starting_structure": "a calculated one from the Alexandria database"}, "values": {"electron_mass_mₑ": 0.4, "electron_masses_by_direction_mₑ": {"in the ab plane": 0.83, "along c": 0.2}, "electron_density_of_states_mass_mₑ": 0.5, "effective_density_of_conduction_states_at_300_K_per_cm3": 8.9e+18, "conduction_bottom_at": "zone-boundary point k = (1, 0, 0)", "distance_to_the_next_conduction_band_eV": 1.41, "hole_mass_mₑ": 5.4, "hole_masses_by_direction_mₑ": {"in the ab plane": 6.5, "along c": 4.0}, "hole_density_of_states_mass_mₑ": 7.5, "effective_density_of_valence_states_at_300_K_per_cm3": 5.1e+20, "valence_top_at": "zone-boundary point k = (0.5, 0.5, 0)", "distance_to_the_next_valence_band_eV": 0.01}, "ground_state": {"method": "r²SCAN+rVV10", "program": "dft", "energy_above_hull_meV_per_atom": 29, "magnetic_order": "none"}, "notes_on_the_results": {"notes": ["The gap of these bands, 1.15 eV, is well under HSE06's with spin–orbit coupling, 2.05, so a light band's mass is probably too light."], "on_the_method": {"known_error": "We have no test on bands as narrow as its holes', whose masses depend strongly on the functional, and whose real carriers often hop as small polarons."}}, "run_times": {"this_property": ["r²SCAN+rVV10 single point with band energies (8 atoms, 45 k-points, bands at 36 k-points): 14 s on 4 vCPUs (Intel Xeon).", "r²SCAN+rVV10 single point with band energies, 5 runs (8 atoms, 45 k-points): from 8 s (bands at 104 k-points) to 35 s (bands at 320 k-points) on 16 vCPUs (Intel Xeon), summing to 97 s.", "BoltzTraP2, band interpolation and Boltzmann transport (8 atoms, 5 bands, 423 irreducible k-points): 10 s on 4 vCPUs (Intel Xeon).", "Together these used 27 vCPU-minutes."]}}